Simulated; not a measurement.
{"subject": "4H-SiC with Ti on 2.78% of the C sites (1.3×10²¹ cm⁻³)", "series": ["Dopants on 2.78% of the C sites of 4H-SiC (1.3×10²¹ cm⁻³)", "Ti on C in 4H-SiC"], "host": {"name": "4H-SiC", "space_group": "P6_3mc", "conventional_vectors_ang": {"a": [1.539, -2.665, 0.0], "b": [-3.078, 0.0, 0.0], "c": [0.0, 0.0, -10.077]}, "about": "Its lattice was relaxed beforehand in our DFT code, with r²SCAN.", "conduction_edge_at": "M", "valence_edge_at": "Γ"}, "cell": {"about": "One neutral dopant in a periodic cell with the undoped lattice, so the dopants form an ordered array, all of them substitutional, with no pairs, clusters or compensating defects. It doesn't show whether so much can be dissolved, or how much of it would be active in a real sample. In particular, one neutral dopant can't form a negative DX centre by taking another's electron.", "formula": "Si36C35Ti", "nearest_dopants_apart_ang": 9.2, "vectors_ang": [[9.233, 0.0, 0.0], [-4.617, 7.996, 0.0], [0.0, 0.0, 10.077]]}, "structure": {"method": "r²SCAN in VASP 6.6.1 (our patched build), on a k-mesh of 3×3×3, through Γ, with our own optimiser. PBEsol first relaxed 7 starts with no symmetry in a cell of 72 atoms: the dopant on each of the 2 distinct sites, and on the best one or two, with its neighbours moved out or in, with a bond broken in either of two ways, and shaken. r²SCAN then relaxed the lowest few there, each with the symmetry that it nearly had, and the best once more with no symmetry and a bond stretched. A form with less symmetry is taken only if it's lower by about 0.03 eV. In r²SCAN, a dopant whose valence differs from the replaced atom's began with a moment, and unless one is given lost it, or was lower without it. A hybrid's own relaxation, which wasn't run, might trap a carrier that this leaves free.", "site": "C 2a, beside 4 Si (quasi-cubic)", "point_group": "m", "keeps_the_site's_symmetry": false, "dopant's_move_ang": 1.06, "bonds_ang": ["Si 2.231", "Si 2.233", "Si 2.233", "C 2.318", "C 2.325", "C 2.325", "Si 2.669"], "the_replaced_atom's_bonds_ang": ["Si 1.886", "Si 1.886", "Si 1.886", "Si 1.889"], "atoms_near_the_dopant_ang": ["Ti 0.000 0.000 0.000", "Si 0.000 1.193 -1.886", "Si -1.882 0.045 1.202", "Si 1.882 0.045 1.202", "C 0.000 -0.743 -2.196", "C 1.572 -1.674 0.365", "C -1.572 -1.674 0.365", "Si 0.000 2.519 0.882", "Si 1.559 -1.650 -1.559", "Si -1.559 -1.650 -1.559", "Si 0.000 -2.561 1.016", "C 3.154 1.031 0.324", "C -3.154 1.031 0.324", "C -1.591 0.079 3.007", "C 1.591 0.079 3.007", "C -1.615 1.963 -2.270", "C 1.615 1.963 -2.270", "Si 3.077 1.018 -1.553", "Si -3.077 1.018 -1.553", "Si 0.000 0.989 3.486", "C 3.086 -0.759 -2.170", "C -3.086 -0.759 -2.170", "C 0.000 -2.552 2.898", "C -1.528 3.620 0.334", "C 1.528 3.620 0.334", "C 0.000 2.734 2.842", "Si 0.000 -0.767 -4.068", "Si 3.096 -2.598 0.968", "Si -3.096 -2.598 0.968"], "other_forms": [{"energy_over_it_eV": 0.7, "site": "C 2a, beside 4 Si (quasi-cubic)", "point_group": "3m", "keeps_the_site's_symmetry": true, "dopant's_move_ang": 0.95, "bonds_ang": ["Si 2.195", "Si 2.195", "Si 2.195", "Si 2.299", "C 2.383", "C 2.383", "C 2.383", "Si 2.610"]}, {"energy_over_it_eV": 0.8, "site": "C 2a, beside 4 Si (quasi-cubic)", "point_group": "m", "keeps_the_site's_symmetry": false, "dopant's_move_ang": 1.33, "bonds_ang": ["Si 2.049", "Si 2.049", "C 2.342", "C 2.342", "C 2.379", "C 2.379", "Si 2.514", "Si 2.623", "Si 2.636", "Si 2.671"]}]}, "lattice_strain": {"method": "r²SCAN in VASP 6.6.1 (our patched build): the doped cell's stress, less the undoped cell's and corrected for the plane waves' cutoff and the forces left on its atoms, over the host's stiffness. This is the strain that would free the cell, to first order, averaged over the dopant's orientations. It includes the free carriers' own effect. The bands below are at the undoped lattice, and the gap's further change is the undoped host's under this strain, in r²SCAN.", "known_error": "Against measured lattices, for 17 dopants in Si, Ge, diamond, GaAs, GaSb and two oxides, the median error in the strain over the dopants' density was 0.25 Å³, or 9%, with every sign right, which passed our check. In those oxides, Nb's in SrTiO₃ was 1% too large, and Sn's in In₂O₃ 37% too small. It has no layered host.", "mean_linear_strain_percent": 0.615, "by_axis_percent": {"across c": 0.407, "along c": 1.03}, "linear_strain_over_the_dopants'_density_ang3": 4.57, "gap's_further_change_eV": -0.047}, "bands": {"method": "Each method is a self-consistent run in VASP 6.6.1 (our patched build) on the structure above, with a Gaussian smearing of 0.08 eV and no spin–orbit coupling. Our own script unfolds its orbitals by projecting them on the host's Bloch states. A doped cell's band edge is where most of the weight of the host's edge state has gone, so the dopant's own states may lie in the gap beyond it. Where the dopant splits degenerate states, an edge or valley is the mean of those that fold onto one k-point of the cell. Changes are from the same cell with no dopant, and an edge's own shift is against the mean potential at the cores of the host's atoms beyond the dopant's neighbours. A share on an atom is that of the weight within all the atoms' spheres. Carriers count as free where over half of their orbital (or 35%, if that gives a whole number of them) lies on the host's few states nearest the edge, or nearly all on its nearest dozen, and the edge itself holds some. Two filled orbitals that share one such state evenly count as one. The plane waves reach 430 eV, with the PAW files C_GW, Si_GW and Ti_sv. Levels are from the doped cell's valence edge, and their ranges are over the k-points that were run. The dopant's own are the states with over a quarter of their weight on it, within the energies that were looked at. For these levels, an edge that isn't well defined is taken as the undoped cell's, aligned by the potential at the cores, or, in a cell with no free carriers or partly filled band, as its lowest empty level, if that is higher.", "known_error": "For 11 isovalent dopants in tetrahedral hosts and In₂O₃, HSE06's change of gap, with the lattice free, always had the measured sign, and a median error of 0.02 eV, or 18% (15 to 34% in the meta-GGAs). It missed our check on the differences between one host's dopants. In our tests on F in ZnO and Al in Si, a cutoff of 620 eV with finer grids moved the meta-GGAs' change of gap, Fermi level and mass by at most 1%. For Al in 54 atoms of Si, a finer k-mesh moved HSE06's by 3%, 1% and under 1%. The array's shape matters. For 147 dopants in two shapes of cell, scaled to one concentration, r²SCAN's change of gap differed by a median of 0.012 eV (28% of it), and for one in ten by over 0.04 eV, or more than its own size. ", "HSE06, a screened hybrid": {"k_mesh": "2×2×2, shifted off Γ", "spin": "It was run without spin.", "outcome": "It gives no free carriers.", "undoped_gap_eV": 3.137, "gap_change_eV": 0.146, "conduction_edge": {"shift_eV": -0.01, "weight_kept_percent": 55, "on_the_dopant_percent": 23.0, "split_between": [{"shift_eV": -1.336, "weight_percent": 9}, {"shift_eV": -0.01, "weight_percent": 55}, {"shift_eV": 0.462, "weight_percent": 9}, {"shift_eV": 0.705, "weight_percent": 15}]}, "valence_edge": {"shift_eV": -0.156, "weight_kept_percent": 82, "on_the_dopant_percent": 2.0}, "gap_between_the_cell's_filled_and_empty_bands_at_the_k_points_run_eV": 1.235, "impurity_bands_in_the_gap": [{"mean_eV": 1.03, "range_eV": [0.98, 1.18], "filled_percent": 100, "on_the_dopant_percent": 44, "on_its_neighbours_percent": 26, "can_hold_electrons": 2}, {"mean_eV": 1.37, "range_eV": [1.31, 1.49], "filled_percent": 100, "on_the_dopant_percent": 46, "on_its_neighbours_percent": 22, "can_hold_electrons": 2}, {"mean_eV": 1.97, "range_eV": [1.78, 2.05], "filled_percent": 100, "on_the_dopant_percent": 48, "on_its_neighbours_percent": 23, "can_hold_electrons": 2}], "dopant's_own_levels": [{"shell": "d", "lies": "in the gap", "mean_eV": 1.21, "range_eV": [1.0, 1.47], "filled_percent": 100, "on_the_dopant_percent": 45}, {"shell": "d", "lies": "in the gap", "mean_eV": 1.97, "range_eV": [1.78, 2.04], "filled_percent": 100, "on_the_dopant_percent": 48}, {"shell": "d", "lies": "in the conduction band", "mean_eV": 3.4, "filled_percent": 0, "on_the_dopant_percent": 36}, {"shell": "d", "lies": "in the conduction band", "mean_eV": 3.88, "range_eV": [4.0], "filled_percent": 0, "on_the_dopant_percent": 38}], "energies_looked_at_eV": [-1.1, 6.8], "notes": ["The cell's own gap is narrower than that between these edges, since other states lie between them."]}, "r²SCAN, a meta-GGA": {"k_mesh": "6×6×6, shifted off Γ", "spin": "It was run without spin.", "outcome": "It gives no free carriers.", "undoped_gap_eV": 2.605, "conduction_edge": {"note": "It isn't well defined, since the dopant spreads its weight over levels that lie well apart.", "split_between": [{"shift_eV": -0.905, "weight_percent": 12}, {"shift_eV": -0.046, "weight_percent": 42}, {"shift_eV": 0.571, "weight_percent": 27}]}, "valence_edge": {"shift_eV": -0.148, "weight_kept_percent": 82, "on_the_dopant_percent": 2.0}, "gap_between_the_cell's_filled_and_empty_bands_at_the_k_points_run_eV": 0.732, "impurity_bands_in_the_gap": [{"mean_eV": 1.02, "range_eV": [0.9, 1.12], "filled_percent": 100, "on_the_dopant_percent": 44, "on_its_neighbours_percent": 25, "can_hold_electrons": 2}, {"mean_eV": 1.3, "range_eV": [1.19, 1.41], "filled_percent": 100, "on_the_dopant_percent": 47, "on_its_neighbours_percent": 22, "can_hold_electrons": 2}, {"mean_eV": 1.86, "range_eV": [1.66, 1.97], "filled_percent": 100, "on_the_dopant_percent": 48, "on_its_neighbours_percent": 23, "can_hold_electrons": 2}], "dopant's_own_levels": [{"shell": "d", "lies": "in the gap", "mean_eV": 1.17, "range_eV": [0.9, 1.41], "filled_percent": 100, "on_the_dopant_percent": 46}, {"shell": "d", "lies": "in the gap", "mean_eV": 1.86, "range_eV": [1.66, 1.97], "filled_percent": 100, "on_the_dopant_percent": 48}, {"shell": "d", "lies": "in the conduction band", "mean_eV": 3.08, "range_eV": [2.72, 4.29], "filled_percent": 0, "on_the_dopant_percent": 47}], "energies_looked_at_eV": [-1.2, 6.3]}, "TASK, a meta-GGA made for band gaps": {"k_mesh": "6×6×6, shifted off Γ", "spin": "It was run without spin.", "outcome": "It gives no free carriers.", "undoped_gap_eV": 2.955, "conduction_edge": {"note": "It isn't well defined, since the dopant spreads its weight over levels that lie well apart.", "split_between": [{"shift_eV": -1.074, "weight_percent": 11}, {"shift_eV": -0.06, "weight_percent": 41}, {"shift_eV": 0.568, "weight_percent": 27}]}, "valence_edge": {"shift_eV": -0.152, "weight_kept_percent": 83, "on_the_dopant_percent": 1.9}, "gap_between_the_cell's_filled_and_empty_bands_at_the_k_points_run_eV": 0.886, "impurity_bands_in_the_gap": [{"mean_eV": 1.1, "range_eV": [0.98, 1.21], "filled_percent": 100, "on_the_dopant_percent": 45, "on_its_neighbours_percent": 25, "can_hold_electrons": 2}, {"mean_eV": 1.4, "range_eV": [1.28, 1.51], "filled_percent": 100, "on_the_dopant_percent": 47, "on_its_neighbours_percent": 22, "can_hold_electrons": 2}, {"mean_eV": 2.05, "range_eV": [1.84, 2.16], "filled_percent": 100, "on_the_dopant_percent": 48, "on_its_neighbours_percent": 23, "can_hold_electrons": 2}], "dopant's_own_levels": [{"shell": "d", "lies": "in the gap", "mean_eV": 1.25, "range_eV": [0.98, 1.51], "filled_percent": 100, "on_the_dopant_percent": 46}, {"shell": "d", "lies": "in the gap", "mean_eV": 2.05, "range_eV": [1.84, 2.16], "filled_percent": 100, "on_the_dopant_percent": 48}, {"shell": "d", "lies": "in the conduction band", "mean_eV": 3.44, "range_eV": [3.06, 4.71], "filled_percent": 0, "on_the_dopant_percent": 47}], "energies_looked_at_eV": [-1.1, 6.6]}, "LAK, a meta-GGA made for gaps and bonding": {"k_mesh": "6×6×6, shifted off Γ", "spin": "It was run without spin.", "outcome": "It gives no free carriers.", "undoped_gap_eV": 3.008, "conduction_edge": {"note": "It isn't well defined, since the dopant spreads its weight over levels that lie well apart.", "split_between": [{"shift_eV": -1.141, "weight_percent": 11}, {"shift_eV": -0.122, "weight_percent": 34}, {"shift_eV": 0.061, "weight_percent": 12}, {"shift_eV": 0.491, "weight_percent": 31}]}, "valence_edge": {"shift_eV": -0.145, "weight_kept_percent": 83, "on_the_dopant_percent": 1.9}, "gap_between_the_cell's_filled_and_empty_bands_at_the_k_points_run_eV": 0.899, "impurity_bands_in_the_gap": [{"mean_eV": 1.1, "range_eV": [0.99, 1.2], "filled_percent": 100, "on_the_dopant_percent": 45, "on_its_neighbours_percent": 26, "can_hold_electrons": 2}, {"mean_eV": 1.38, "range_eV": [1.27, 1.5], "filled_percent": 100, "on_the_dopant_percent": 47, "on_its_neighbours_percent": 22, "can_hold_electrons": 2}, {"mean_eV": 2.02, "range_eV": [1.82, 2.13], "filled_percent": 100, "on_the_dopant_percent": 48, "on_its_neighbours_percent": 24, "can_hold_electrons": 2}], "dopant's_own_levels": [{"shell": "d", "lies": "in the gap", "mean_eV": 1.25, "range_eV": [0.99, 1.5], "filled_percent": 100, "on_the_dopant_percent": 46}, {"shell": "d", "lies": "in the gap", "mean_eV": 2.02, "range_eV": [1.82, 2.13], "filled_percent": 100, "on_the_dopant_percent": 48}, {"shell": "d", "lies": "in the conduction band", "mean_eV": 3.45, "range_eV": [3.04, 5.51], "filled_percent": 0, "on_the_dopant_percent": 48}], "energies_looked_at_eV": [-1.2, 6.7]}}, "run_times": ["PBEsol relaxation of a doped cell in VASP, 7 runs (72 atoms): 464 to 814 s each on 8 vCPUs (AMD EPYC, Intel Xeon).", "r²SCAN relaxation of a doped cell in VASP, 3 runs (72 atoms): 475 to 904 s each on 16 vCPUs (AMD EPYC, Intel Xeon).", "r²SCAN relaxation of a doped cell in VASP (72 atoms): 1,175 s on 32 vCPUs (AMD EPYC).", "r²SCAN stress of the doped cell in VASP (72 atoms): 2,572 s on 32 vCPUs (AMD EPYC).", "r²SCAN stress of the undoped cell in VASP (72 atoms): 927 s on 32 vCPUs (AMD EPYC).", "r²SCAN bands of the doped cell in VASP (72 atoms): 1,280 s on 32 vCPUs (Intel Xeon).", "r²SCAN bands of the undoped cell in VASP (72 atoms): 363 s on 32 vCPUs (AMD EPYC).", "TASK bands of the doped cell in VASP (72 atoms): 1,593 s on 32 vCPUs (AMD EPYC).", "TASK bands of the undoped cell in VASP (72 atoms): 345 s on 32 vCPUs (Intel Xeon).", "LAK bands of the doped cell in VASP (72 atoms): 1,716 s on 32 vCPUs (AMD EPYC).", "LAK bands of the undoped cell in VASP (72 atoms): 442 s on 32 vCPUs (AMD EPYC).", "HSE06 bands of the doped cell in VASP (72 atoms): 2,317 s on 32 vCPUs (AMD EPYC).", "HSE06 bands of the undoped cell in VASP (72 atoms): 2,150 s on 32 vCPUs (AMD EPYC)."]}